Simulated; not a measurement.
{"material": "monolayer WS₂ on MoSi₂(110)", "family": "contacts to monolayer semiconductors", "design": {"channel": "WS2", "contact": "MoSi2", "face": null}, "system": "monolayer WS₂ on MoSi₂(110)", "channel": "WS₂", "contact": "MoSi₂", "contact_structure": "C11b", "contact_face": "(110)", "method": "One unstrained sheet on a slab of the contact, relaxed in r²SCAN+rVV10 by our DFT code, with 0.1 eV of Gaussian smearing, from a structure that the learned potential PET-MAD had chosen and relaxed. The free sheet's HSE06 band edges, with spin–orbit shifts from r²SCAN in VASP, are placed by the electrostatic potential at the sheet's innermost atoms. The values are the cells' weighted mean.", "check_against_measurements": {"summary": "Against published spectra of 18 monolayers on clean conductors (such as those of Bruix et al.), hole barriers were 0.20 eV off (root mean square, and 0.64 at worst), and the change from one channel to another 0.13 eV off, while three monolayer transistors' electron barriers (Xing et al. and Liu et al.) were 0.16 to 0.63 eV under the calculated ones. The change from one contact to another is much less sure: in those spectra it was 0.23 eV off, no better than predicting no change (0.20), and in devices, mostly of thicker flakes that were calculated as one sheet, it was 0.34 eV off against 0.42, a gain that rests on one laboratory's series, with only 5 of 14 large calculated changes measured at half their size or more. One more measured contact gave no result, as its relaxation didn't settle. A later comparison, with one spectrum each of MoSSe, WSSe, PtTe₂, phosphorene, arsenene and PbI₂ (such as that of Sakano et al.), was worse: their hole barriers were 0.38 eV off (0.73 for phosphorene), and a change of channel 0.41 eV, against 0.73 for predicting none. Beyond those, only the dichalcogenides of Mo and W, PtSe₂, InSe and GaSe were compared. The other properties, the metallic compounds and most of the other contacts weren't.", "properties": {"electron barrier": {"bar": "missed, with an error of 0.23 eV in a change of contact in spectra, against 0.20 for predicting no change, though it met the bar in devices and, over all the spectra, for a change of channel", "least_change_taken_as_resolved": "0.45 eV"}, "hole barrier": {"bar": "missed, with an error of 0.23 eV in a change of contact in spectra, against 0.20 for predicting no change, though it met the bar in devices and, over all the spectra, for a change of channel", "least_change_taken_as_resolved": "0.45 eV"}}, "failed": {"a barrier's change between two contacts, against spectra": "an error in a change of 0.23 eV, against a bar of 0.40 and 0.20 for predicting no change, though it beat that against devices"}}, "limits": "This is an ideal, clean and static contact to an undoped sheet, unlike a metal that is evaporated straight onto one. The free sheet's edges are moved rigidly, which leaves out the contact's screening of the gap and the mixing of their states. Barriers read from transistors can be far lower. Only pure Fe, Co and Ni have spin, and no charge density wave is looked for, though a contact's free top layer can relax into one. The sheet can shift one thin slab's work function by up to about 0.3 eV.", "caution": "Some of these results are doubtful; see the notes after them.", "definitions": "The electron barrier is the sheet's conduction edge less the Fermi level, and the hole barrier the Fermi level less its valence edge. The spacing is between the two facing planes of atoms. The work of separation parts the two without letting either relax.", "free_sheet": {"structure": "2H", "lattice_A": [3.17, 3.17], "ionisation_energy_eV": 5.89, "electron_affinity_eV": 3.823}, "values": {"electron_barrier_eV": 0.434, "hole_barrier_eV": 1.632, "work_function_of_slab_underside_eV": 4.192, "vacuum_level_change_on_adding_sheet_eV": 0.087, "rigid_work_of_separation_J_per_m2": 0.593, "spacing_between_outer_planes_A": 2.85}, "cells": [{"contact_thickness": "4 planes", "contact_strains": [0.0213, 0.0188], "area_A2": 165.3, "weight": 0.5, "values": {"electron_barrier_eV": 0.439, "hole_barrier_eV": 1.628, "work_function_of_slab_underside_eV": 4.213, "vacuum_level_change_on_adding_sheet_eV": 0.072, "rigid_work_of_separation_J_per_m2": 0.572, "spacing_between_outer_planes_A": 2.89}, "largest_force_eV_per_A": 0.019, "structure_from_learned_potential": {"cell_A": [[-11.093, 8.235, 0.0], [-1.585, -13.725, 0.0], [0.0, 0.0, 26.675]], "symbols": ["W", "S", "S", "W", "S", "S", "W", "S", "S", "W", "S", "S", "W", "S", "S", "W", "S", "S", "W", "S", "S", "W", "S", "S", "W", "S", "S", "W", "S", "S", "W", "S", "S", "W", "S", "S", "W", "S", "S", "W", "S", "S", "W", "S", "S", "W", "S", "S", "W", "S", "S", "W", "S", "S", "W", "S", "S", "Mo", "Mo", "Mo", "Mo", "Mo", "Mo", "Mo", "Mo", "Mo", "Si", "Si", "Si", "Si", "Si", "Si", "Si", "Si", "Si", "Si", "Si", "Si", "Si", "Si", "Si", "Si", "Si", "Si", "Mo", "Mo", "Mo", "Mo", "Mo", "Mo", "Mo", "Mo", "Mo", "Si", "Si", "Si", "Si", "Si", "Si", "Si", "Si", "Si", "Si", "Si", "Si", "Si", "Si", "Si", "Si", "Si", "Si", "Mo", "Mo", "Mo", "Mo", "Mo", "Mo", "Mo", "Mo", "Mo", "Si", "Si", "Si", "Si", "Si", "Si", "Si", "Si", "Si", "Si", "Si", "Si", "Si", "Si", "Si", "Si", "Si", "Si", "Mo", "Mo", "Mo", "Mo", "Mo", "Mo", "Mo", "Mo", "Mo", "Si", "Si", "Si", "Si", "Si", "Si", "Si", "Si", "Si", "Si", "Si", "Si", "Si", "Si", "Si", "Si", "Si", "Si"], "positions_A": [[-15.84, -16.544, 18.089], [-15.846, -14.716, 19.663], [-15.836, -14.704, 16.55], [-17.42, -13.778, 18.084], [-17.413, -11.968, 19.654], [-17.414, -11.96, 16.413], [-18.977, -11.053, 18.084], [-18.984, -9.228, 19.672], [-18.978, -9.219, 16.553], [-11.063, -19.274, 18.098], [-11.07, -17.448, 19.66], [-11.015, -17.456, 16.494], [-12.643, -16.546, 18.068], [-12.658, -14.732, 19.658], [-12.703, -14.715, 16.494], [-14.253, -13.805, 18.112], [-14.25, -11.974, 19.675], [-14.248, -11.985, 16.56], [-15.836, -11.07, 18.088], [-15.815, -9.239, 19.668], [-15.821, -9.241, 16.555], [-17.396, -8.317, 18.108], [-17.391, -6.473, 19.655], [-17.377, -6.523, 16.486], [-18.972, -5.574, 18.086], [-19.002, -3.736, 19.659], [-19.006, -3.735, 16.549], [-9.474, -16.538, 18.108], [-9.479, -14.704, 19.662], [-9.476, -14.706, 16.553], [-11.086, -13.811, 18.09], [-11.065, -11.977, 19.661], [-11.066, -11.982, 16.548], [-12.656, -11.067, 18.106], [-12.651, -9.232, 19.66], [-12.686, -9.274, 16.49], [-14.233, -8.324, 18.096], [-14.258, -6.481, 19.665], [-14.218, -6.481, 16.554], [-15.829, -5.554, 18.069], [-15.831, -3.736, 19.656], [-15.854, -3.69, 16.494], [-17.42, -2.813, 18.105], [-17.408, -0.978, 19.671], [-17.421, -0.974, 16.556], [-9.489, -11.034, 18.089], [-9.501, -9.214, 19.66], [-9.468, -9.182, 16.498], [-11.08, -8.321, 18.073], [-11.062, -6.492, 19.667], [-11.078, -6.462, 16.56], [-12.656, -5.565, 18.128], [-12.65, -3.718, 19.662], [-12.662, -3.76, 16.548], [-7.902, -8.295, 18.113], [-7.892, -6.461, 19.668], [-7.896, -6.472, 16.554], [-7.414, 5.451, 13.653], [-7.919, 0.922, 13.613], [-3.666, 2.71, 13.649], [-8.5, -3.672, 13.654], [-4.252, -1.783, 13.66], [-0.003, 0.005, 13.615], [-4.75, -6.411, 13.763], [-0.502, -4.529, 13.662], [-1.005, -9.156, 13.648], [-10.056, 5.828, 13.632], [-10.581, 1.253, 13.662], [-6.348, 3.039, 13.643], [-11.113, -3.353, 13.626], [-6.901, -1.542, 13.648], [-2.652, 0.294, 13.626], [-7.422, -6.094, 13.688], [-3.19, -4.236, 13.713], [-3.708, -8.862, 13.702], [-1.576, -2.12, 13.644], [-2.078, -6.711, 13.701], [-8.963, 3.332, 13.632], [-2.605, -11.25, 13.636], [-9.476, -1.211, 13.641], [-5.268, 0.633, 13.636], [-10.018, -5.824, 13.653], [-5.791, -3.945, 13.735], [-6.32, -8.56, 13.69], [-8.716, -5.947, 11.455], [-7.66, 3.202, 11.455], [-5.018, -8.692, 11.455], [-8.188, -1.372, 11.455], [-3.962, 0.458, 11.455], [-12.414, -3.202, 11.455], [-4.49, -4.117, 11.455], [-0.264, -2.287, 11.455], [-11.886, 1.372, 11.455], [-11.373, -5.641, 11.485], [-10.316, 3.509, 11.485], [-7.675, -8.386, 11.485], [-10.844, -1.066, 11.485], [-6.618, 0.764, 11.485], [-3.977, -11.13, 11.485], [-7.147, -3.811, 11.485], [-2.92, -1.981, 11.485], [-3.449, -6.556, 11.485], [-1.306, 0.151, 11.485], [-1.834, -4.424, 11.485], [-8.701, 5.641, 11.485], [-2.362, -8.999, 11.485], [-9.229, 1.066, 11.485], [-5.003, 2.896, 11.485], [-9.758, -3.509, 11.485], [-5.532, -1.679, 11.485], [-6.06, -6.254, 11.485], [-8.452, -3.66, 9.249], [-7.396, 5.49, 9.249], [-4.754, -6.405, 9.249], [-7.924, 0.915, 9.249], [-3.698, 2.745, 9.249], [-1.056, -9.15, 9.249], [-4.226, -1.83, 9.249], [0.0, 0.0, 9.249], [-0.528, -4.575, 9.249], [-11.108, -3.353, 9.206], [-10.052, 5.796, 9.206], [-7.411, -6.098, 9.206], [-10.58, 1.222, 9.206], [-6.354, 3.052, 9.206], [-3.713, -8.843, 9.206], [-6.882, -1.523, 9.206], [-2.656, 0.307, 9.206], [-3.185, -4.268, 9.206], [-2.626, -11.286, 9.206], [-1.57, -2.137, 9.206], [-10.022, -5.796, 9.206], [-2.098, -6.712, 9.206], [-8.965, 3.353, 9.206], [-6.324, -8.542, 9.206], [-9.494, -1.222, 9.206], [-5.268, 0.608, 9.206], [-5.796, -3.967, 9.206], [-8.188, -1.372, 7.078], [-8.716, -5.947, 7.078], [-4.49, -4.117, 7.078], [-7.66, 3.202, 7.078], [-5.018, -8.692, 7.078], [-0.792, -6.862, 7.078], [-3.962, 0.458, 7.078], [-1.321, -11.437, 7.078], [-0.264, -2.287, 7.078], [-10.844, -1.066, 7.0], [-11.373, -5.641, 7.0], [-7.147, -3.811, 7.0], [-10.316, 3.509, 7.0], [-7.675, -8.386, 7.0], [-3.449, -6.556, 7.0], [-6.618, 0.764, 7.0], [-3.977, -11.13, 7.0], [-2.92, -1.981, 7.0], [-2.362, -8.999, 7.0], [-1.306, 0.151, 7.0], [-9.758, -3.509, 7.0], [-1.834, -4.424, 7.0], [-8.701, 5.641, 7.0], [-6.06, -6.254, 7.0], [-9.229, 1.066, 7.0], [-5.003, 2.896, 7.0], [-5.532, -1.679, 7.0]]}, "structure_after_dft": {"cell_A": [[-11.093, 8.235, 0.0], [-1.585, -13.725, 0.0], [0.0, 0.0, 26.675]], "symbols": ["W", "S", "S", "W", "S", "S", "W", "S", "S", "W", "S", "S", "W", "S", "S", "W", "S", "S", "W", "S", "S", "W", "S", "S", "W", "S", "S", "W", "S", "S", "W", "S", "S", "W", "S", "S", "W", "S", "S", "W", "S", "S", "W", "S", "S", "W", "S", "S", "W", "S", "S", "W", "S", "S", "W", "S", "S", "Mo", "Mo", "Mo", "Mo", "Mo", "Mo", "Mo", "Mo", "Mo", "Si", "Si", "Si", "Si", "Si", "Si", "Si", "Si", "Si", "Si", "Si", "Si", "Si", "Si", "Si", "Si", "Si", "Si", "Mo", "Mo", "Mo", "Mo", "Mo", "Mo", "Mo", "Mo", "Mo", "Si", "Si", "Si", "Si", "Si", "Si", "Si", "Si", "Si", "Si", "Si", "Si", "Si", "Si", "Si", "Si", "Si", "Si", "Mo", "Mo", "Mo", "Mo", "Mo", "Mo", "Mo", "Mo", "Mo", "Si", "Si", "Si", "Si", "Si", "Si", "Si", "Si", "Si", "Si", "Si", "Si", "Si", "Si", "Si", "Si", "Si", "Si", "Mo", "Mo", "Mo", "Mo", "Mo", "Mo", "Mo", "Mo", "Mo", "Si", "Si", "Si", "Si", "Si", "Si", "Si", "Si", "Si", "Si", "Si", "Si", "Si", "Si", "Si", "Si", "Si", "Si"], "positions_A": [[-15.838, -16.539, 18.124], [-15.843, -14.726, 19.712], [-15.846, -14.694, 16.593], [-17.424, -13.779, 18.148], [-17.414, -11.967, 19.721], [-17.417, -11.963, 16.506], [-18.984, -11.049, 18.156], [-18.99, -9.208, 19.718], [-18.98, -9.23, 16.602], [-11.059, -19.272, 18.115], [-11.077, -17.442, 19.665], [-10.993, -17.449, 16.494], [-12.655, -16.546, 18.077], [-12.654, -14.737, 19.667], [-12.729, -14.706, 16.503], [-14.261, -13.799, 18.158], [-14.234, -11.971, 19.723], [-14.277, -11.991, 16.609], [-15.835, -11.067, 18.158], [-15.805, -9.22, 19.709], [-15.83, -9.259, 16.596], [-17.394, -8.316, 18.148], [-17.389, -6.462, 19.669], [-17.381, -6.542, 16.494], [-18.98, -5.57, 18.114], [-19.025, -3.729, 19.674], [-19.006, -3.73, 16.559], [-9.471, -16.523, 18.142], [-9.481, -14.688, 19.693], [-9.47, -14.705, 16.583], [-11.078, -13.811, 18.108], [-11.061, -11.975, 19.664], [-11.068, -11.99, 16.545], [-12.668, -11.075, 18.121], [-12.648, -9.23, 19.65], [-12.707, -9.299, 16.478], [-14.24, -8.322, 18.108], [-14.261, -6.474, 19.666], [-14.233, -6.474, 16.559], [-15.836, -5.547, 18.078], [-15.842, -3.736, 19.669], [-15.87, -3.656, 16.512], [-17.432, -2.798, 18.138], [-17.422, -0.982, 19.723], [-17.427, -0.955, 16.609], [-9.493, -11.025, 18.092], [-9.525, -9.211, 19.663], [-9.443, -9.151, 16.492], [-11.084, -8.318, 18.06], [-11.071, -6.498, 19.66], [-11.077, -6.452, 16.554], [-12.661, -5.559, 18.134], [-12.646, -3.724, 19.68], [-12.675, -3.753, 16.572], [-7.908, -8.283, 18.166], [-7.917, -6.451, 19.72], [-7.874, -6.466, 16.606], [-7.423, 5.432, 13.658], [-7.925, 0.927, 13.605], [-3.663, 2.702, 13.643], [-8.502, -3.677, 13.657], [-4.251, -1.774, 13.653], [-0.001, -0.002, 13.591], [-4.752, -6.414, 13.717], [-0.509, -4.512, 13.661], [-1.005, -9.15, 13.652], [-10.059, 5.849, 13.628], [-10.614, 1.268, 13.676], [-6.357, 3.033, 13.649], [-11.138, -3.359, 13.631], [-6.927, -1.548, 13.66], [-2.648, 0.275, 13.621], [-7.459, -6.107, 13.707], [-3.217, -4.23, 13.72], [-3.734, -8.854, 13.713], [-1.575, -2.112, 13.65], [-2.05, -6.695, 13.712], [-8.972, 3.303, 13.623], [-2.578, -11.248, 13.65], [-9.454, -1.226, 13.639], [-5.265, 0.644, 13.629], [-9.997, -5.857, 13.674], [-5.764, -3.966, 13.727], [-6.284, -8.575, 13.707], [-8.716, -5.947, 11.445], [-7.66, 3.202, 11.445], [-5.018, -8.692, 11.445], [-8.188, -1.372, 11.445], [-3.962, 0.458, 11.445], [-12.414, -3.202, 11.445], [-4.49, -4.117, 11.445], [-0.264, -2.287, 11.445], [-11.886, 1.372, 11.445], [-11.373, -5.641, 11.477], [-10.316, 3.509, 11.477], [-7.675, -8.386, 11.477], [-10.844, -1.066, 11.477], [-6.618, 0.764, 11.477], [-3.977, -11.13, 11.477], [-7.147, -3.811, 11.477], [-2.92, -1.981, 11.477], [-3.449, -6.556, 11.477], [-1.306, 0.151, 11.477], [-1.834, -4.424, 11.477], [-8.701, 5.641, 11.477], [-2.362, -8.999, 11.477], [-9.229, 1.066, 11.477], [-5.003, 2.896, 11.477], [-9.758, -3.509, 11.477], [-5.532, -1.679, 11.477], [-6.06, -6.254, 11.477], [-8.452, -3.66, 9.228], [-7.396, 5.49, 9.228], [-4.754, -6.405, 9.228], [-7.924, 0.915, 9.228], [-3.698, 2.745, 9.228], [-1.056, -9.15, 9.228], [-4.226, -1.83, 9.228], [0.0, 0.0, 9.228], [-0.528, -4.575, 9.228], [-11.108, -3.353, 9.189], [-10.052, 5.796, 9.189], [-7.411, -6.098, 9.189], [-10.58, 1.222, 9.189], [-6.354, 3.052, 9.189], [-3.713, -8.843, 9.189], [-6.882, -1.523, 9.189], [-2.656, 0.307, 9.189], [-3.185, -4.268, 9.189], [-2.626, -11.286, 9.189], [-1.57, -2.137, 9.189], [-10.022, -5.796, 9.189], [-2.098, -6.712, 9.189], [-8.965, 3.353, 9.189], [-6.324, -8.542, 9.189], [-9.494, -1.222, 9.189], [-5.268, 0.608, 9.189], [-5.796, -3.967, 9.189], [-8.188, -1.372, 7.055], [-8.716, -5.947, 7.055], [-4.49, -4.117, 7.055], [-7.66, 3.202, 7.055], [-5.018, -8.692, 7.055], [-0.792, -6.862, 7.055], [-3.962, 0.458, 7.055], [-1.321, -11.437, 7.055], [-0.264, -2.287, 7.055], [-10.844, -1.066, 6.986], [-11.373, -5.641, 6.986], [-7.147, -3.811, 6.986], [-10.316, 3.509, 6.986], [-7.675, -8.386, 6.986], [-3.449, -6.556, 6.986], [-6.618, 0.764, 6.986], [-3.977, -11.13, 6.986], [-2.92, -1.981, 6.986], [-2.362, -8.999, 6.986], [-1.306, 0.151, 6.986], [-9.758, -3.509, 6.986], [-1.834, -4.424, 6.986], [-8.701, 5.641, 6.986], [-6.06, -6.254, 6.986], [-9.229, 1.066, 6.986], [-5.003, 2.896, 6.986], [-5.532, -1.679, 6.986]]}}, {"contact_thickness": "5 planes", "contact_strains": [0.0213, 0.0188], "area_A2": 165.3, "weight": 0.5, "values": {"electron_barrier_eV": 0.43, "hole_barrier_eV": 1.637, "work_function_of_slab_underside_eV": 4.172, "vacuum_level_change_on_adding_sheet_eV": 0.102, "rigid_work_of_separation_J_per_m2": 0.614, "spacing_between_outer_planes_A": 2.811}, "largest_force_eV_per_A": 0.033, "structure_from_learned_potential": {"cell_A": [[-11.093, 8.235, 0.0], [-1.585, -13.725, 0.0], [0.0, 0.0, 28.937]], "symbols": ["W", "S", "S", "W", "S", "S", "W", "S", "S", "W", "S", "S", "W", "S", "S", "W", "S", "S", "W", "S", "S", "W", "S", "S", "W", "S", "S", "W", "S", "S", "W", "S", "S", "W", "S", "S", "W", "S", "S", "W", "S", "S", "W", "S", "S", "W", "S", "S", "W", "S", "S", "W", "S", "S", "W", "S", "S", "Mo", "Mo", "Mo", "Mo", "Mo", "Mo", "Mo", "Mo", "Mo", "Si", "Si", "Si", "Si", "Si", "Si", "Si", "Si", "Si", "Si", "Si", "Si", "Si", "Si", "Si", "Si", "Si", "Si", "Mo", "Mo", "Mo", "Mo", "Mo", "Mo", "Mo", "Mo", "Mo", "Si", "Si", "Si", "Si", "Si", "Si", "Si", "Si", "Si", "Si", "Si", "Si", "Si", "Si", "Si", "Si", "Si", "Si", "Mo", "Mo", "Mo", "Mo", "Mo", "Mo", "Mo", "Mo", "Mo", "Si", "Si", "Si", "Si", "Si", "Si", "Si", "Si", "Si", "Si", "Si", "Si", "Si", "Si", "Si", "Si", "Si", "Si", "Mo", "Mo", "Mo", "Mo", "Mo", "Mo", "Mo", "Mo", "Mo", "Si", "Si", "Si", "Si", "Si", "Si", "Si", "Si", "Si", "Si", "Si", "Si", "Si", "Si", "Si", "Si", "Si", "Si", "Mo", "Mo", "Mo", "Mo", "Mo", "Mo", "Mo", "Mo", "Mo", "Si", "Si", "Si", "Si", "Si", "Si", "Si", "Si", "Si", "Si", "Si", "Si", "Si", "Si", "Si", "Si", "Si", "Si"], "positions_A": [[-15.8, -12.89, 20.348], [-15.83, -11.05, 21.921], [-15.834, -11.049, 18.81], [-17.41, -10.114, 20.351], [-17.422, -8.294, 21.923], [-17.39, -8.262, 18.761], [-19.001, -7.4, 20.336], [-18.983, -5.572, 21.931], [-18.999, -5.541, 18.822], [-11.061, -15.638, 20.357], [-11.086, -13.795, 21.927], [-11.046, -13.794, 18.816], [-12.657, -12.868, 20.331], [-12.659, -11.05, 21.919], [-12.68, -11.005, 18.757], [-14.247, -10.127, 20.367], [-14.236, -8.293, 21.933], [-14.249, -8.289, 18.817], [-15.824, -7.376, 20.375], [-15.812, -5.542, 21.931], [-15.817, -5.552, 18.816], [-17.399, -4.63, 20.362], [-17.405, -2.804, 21.926], [-17.352, -2.812, 18.759], [-18.979, -1.901, 20.334], [-18.994, -0.086, 21.922], [-19.037, -0.072, 18.759], [-9.483, -12.879, 20.391], [-9.478, -11.032, 21.926], [-9.489, -11.073, 18.813], [-11.082, -10.134, 20.352], [-11.089, -8.306, 21.926], [-11.078, -8.295, 18.812], [-12.662, -7.368, 20.345], [-12.655, -5.558, 21.916], [-12.657, -5.551, 18.675], [-14.219, -4.644, 20.346], [-14.226, -2.819, 21.935], [-14.222, -2.81, 18.815], [-15.81, -1.894, 20.371], [-15.815, -0.06, 21.925], [-15.813, -0.063, 18.816], [-17.422, 0.834, 20.353], [-17.401, 2.669, 21.924], [-17.402, 2.663, 18.81], [-9.495, -7.395, 20.374], [-9.493, -5.563, 21.937], [-9.491, -5.576, 18.821], [-11.079, -4.66, 20.349], [-11.058, -2.829, 21.929], [-11.063, -2.831, 18.815], [-12.64, -1.907, 20.369], [-12.635, -0.064, 21.917], [-12.622, -0.112, 18.748], [-7.899, -4.656, 20.368], [-7.895, -2.821, 21.922], [-7.928, -2.862, 18.753], [-7.344, 5.483, 15.898], [-7.927, 0.919, 15.864], [-3.745, 2.733, 15.903], [-8.426, -3.616, 15.911], [-4.245, -1.868, 15.903], [0.005, -0.006, 16.011], [-4.75, -6.398, 15.862], [-0.496, -4.608, 15.899], [-1.082, -9.105, 15.909], [-10.047, 5.777, 15.966], [-10.575, 1.209, 15.887], [-6.359, 3.051, 15.888], [-11.114, -3.321, 15.975], [-6.886, -1.492, 15.893], [-2.67, 0.311, 15.952], [-7.41, -6.068, 15.923], [-3.178, -4.281, 15.905], [-3.731, -8.861, 15.909], [-1.566, -2.156, 15.955], [-2.099, -6.686, 15.897], [-8.944, 3.387, 15.898], [-2.621, -11.264, 16.0], [-9.5, -1.205, 15.906], [-5.264, 0.581, 15.916], [-10.0, -5.797, 15.964], [-5.794, -3.989, 15.894], [-6.306, -8.53, 15.903], [-8.716, -5.947, 13.706], [-7.66, 3.202, 13.706], [-5.018, -8.692, 13.706], [-8.188, -1.372, 13.706], [-3.962, 0.458, 13.706], [-12.414, -3.202, 13.706], [-4.49, -4.117, 13.706], [-0.264, -2.287, 13.706], [-11.886, 1.372, 13.706], [-11.373, -5.641, 13.736], [-10.316, 3.509, 13.736], [-7.675, -8.386, 13.736], [-10.844, -1.066, 13.736], [-6.618, 0.764, 13.736], [-3.977, -11.13, 13.736], [-7.147, -3.811, 13.736], [-2.92, -1.981, 13.736], [-3.449, -6.556, 13.736], [-1.306, 0.151, 13.736], [-1.834, -4.424, 13.736], [-8.701, 5.641, 13.736], [-2.362, -8.999, 13.736], [-9.229, 1.066, 13.736], [-5.003, 2.896, 13.736], [-9.758, -3.509, 13.736], [-5.532, -1.679, 13.736], [-6.06, -6.254, 13.736], [-8.452, -3.66, 11.479], [-7.396, 5.49, 11.479], [-4.754, -6.405, 11.479], [-7.924, 0.915, 11.479], [-3.698, 2.745, 11.479], [-1.056, -9.15, 11.479], [-4.226, -1.83, 11.479], [0.0, 0.0, 11.479], [-0.528, -4.575, 11.479], [-11.108, -3.353, 11.471], [-10.052, 5.796, 11.471], [-7.411, -6.098, 11.471], [-10.58, 1.222, 11.471], [-6.354, 3.052, 11.471], [-3.713, -8.843, 11.471], [-6.882, -1.523, 11.471], [-2.656, 0.307, 11.471], [-3.185, -4.268, 11.471], [-2.626, -11.286, 11.471], [-1.57, -2.137, 11.471], [-10.022, -5.796, 11.471], [-2.098, -6.712, 11.471], [-8.965, 3.353, 11.471], [-6.324, -8.542, 11.471], [-9.494, -1.222, 11.471], [-5.268, 0.608, 11.471], [-5.796, -3.967, 11.471], [-8.188, -1.372, 9.255], [-8.716, -5.947, 9.255], [-4.49, -4.117, 9.255], [-7.66, 3.202, 9.255], [-5.018, -8.692, 9.255], [-0.792, -6.862, 9.255], [-3.962, 0.458, 9.255], [-1.321, -11.437, 9.255], [-0.264, -2.287, 9.255], [-10.844, -1.066, 9.216], [-11.373, -5.641, 9.216], [-7.147, -3.811, 9.216], [-10.316, 3.509, 9.216], [-7.675, -8.386, 9.216], [-3.449, -6.556, 9.216], [-6.618, 0.764, 9.216], [-3.977, -11.13, 9.216], [-2.92, -1.981, 9.216], [-2.362, -8.999, 9.216], [-1.306, 0.151, 9.216], [-9.758, -3.509, 9.216], [-1.834, -4.424, 9.216], [-8.701, 5.641, 9.216], [-6.06, -6.254, 9.216], [-9.229, 1.066, 9.216], [-5.003, 2.896, 9.216], [-5.532, -1.679, 9.216], [-7.924, 0.915, 7.086], [-8.452, -3.66, 7.086], [-4.226, -1.83, 7.086], [-7.396, 5.49, 7.086], [-4.754, -6.405, 7.086], [-0.528, -4.575, 7.086], [-3.698, 2.745, 7.086], [-1.056, -9.15, 7.086], [0.0, 0.0, 7.086], [-10.58, 1.222, 7.0], [-11.108, -3.353, 7.0], [-6.882, -1.523, 7.0], [-10.052, 5.796, 7.0], [-7.411, -6.098, 7.0], [-3.185, -4.268, 7.0], [-6.354, 3.052, 7.0], [-3.713, -8.843, 7.0], [-2.656, 0.307, 7.0], [-2.098, -6.712, 7.0], [-2.626, -11.286, 7.0], [-9.494, -1.222, 7.0], [-1.57, -2.137, 7.0], [-10.022, -5.796, 7.0], [-5.796, -3.967, 7.0], [-8.965, 3.353, 7.0], [-6.324, -8.542, 7.0], [-5.268, 0.608, 7.0]]}, "structure_after_dft": {"cell_A": [[-11.093, 8.235, 0.0], [-1.585, -13.725, 0.0], [0.0, 0.0, 28.937]], "symbols": ["W", "S", "S", "W", "S", "S", "W", "S", "S", "W", "S", "S", "W", "S", "S", "W", "S", "S", "W", "S", "S", "W", "S", "S", "W", "S", "S", "W", "S", "S", "W", "S", "S", "W", "S", "S", "W", "S", "S", "W", "S", "S", "W", "S", "S", "W", "S", "S", "W", "S", "S", "W", "S", "S", "W", "S", "S", "Mo", "Mo", "Mo", "Mo", "Mo", "Mo", "Mo", "Mo", "Mo", "Si", "Si", "Si", "Si", "Si", "Si", "Si", "Si", "Si", "Si", "Si", "Si", "Si", "Si", "Si", "Si", "Si", "Si", "Mo", "Mo", "Mo", "Mo", "Mo", "Mo", "Mo", "Mo", "Mo", "Si", "Si", "Si", "Si", "Si", "Si", "Si", "Si", "Si", "Si", "Si", "Si", "Si", "Si", "Si", "Si", "Si", "Si", "Mo", "Mo", "Mo", "Mo", "Mo", "Mo", "Mo", "Mo", "Mo", "Si", "Si", "Si", "Si", "Si", "Si", "Si", "Si", "Si", "Si", "Si", "Si", "Si", "Si", "Si", "Si", "Si", "Si", "Mo", "Mo", "Mo", "Mo", "Mo", "Mo", "Mo", "Mo", "Mo", "Si", "Si", "Si", "Si", "Si", "Si", "Si", "Si", "Si", "Si", "Si", "Si", "Si", "Si", "Si", "Si", "Si", "Si", "Mo", "Mo", "Mo", "Mo", "Mo", "Mo", "Mo", "Mo", "Mo", "Si", "Si", "Si", "Si", "Si", "Si", "Si", "Si", "Si", "Si", "Si", "Si", "Si", "Si", "Si", "Si", "Si", "Si"], "positions_A": [[-15.816, -12.867, 20.308], [-15.873, -11.025, 21.868], [-15.849, -11.024, 18.758], [-17.429, -10.08, 20.282], [-17.466, -8.271, 21.855], [-17.364, -8.193, 18.668], [-19.018, -7.383, 20.243], [-19.006, -5.565, 21.852], [-19.012, -5.508, 18.751], [-11.079, -15.623, 20.303], [-11.104, -13.77, 21.86], [-11.073, -13.772, 18.758], [-12.68, -12.842, 20.267], [-12.687, -11.033, 21.862], [-12.723, -10.935, 18.694], [-14.278, -10.089, 20.338], [-14.272, -8.281, 21.935], [-14.267, -8.238, 18.824], [-15.842, -7.336, 20.373], [-15.858, -5.507, 21.93], [-15.796, -5.52, 18.818], [-17.405, -4.606, 20.313], [-17.427, -2.776, 21.86], [-17.321, -2.788, 18.68], [-19.004, -1.884, 20.266], [-19.002, -0.081, 21.861], [-19.102, -0.046, 18.684], [-9.503, -12.854, 20.332], [-9.485, -11.019, 21.875], [-9.52, -11.048, 18.77], [-11.099, -10.111, 20.321], [-11.1, -8.307, 21.922], [-11.115, -8.26, 18.806], [-12.684, -7.349, 20.368], [-12.668, -5.539, 21.945], [-12.672, -5.537, 18.728], [-14.235, -4.619, 20.376], [-14.244, -2.774, 21.931], [-14.226, -2.808, 18.817], [-15.814, -1.858, 20.344], [-15.829, -0.02, 21.888], [-15.814, -0.046, 18.782], [-17.431, 0.844, 20.299], [-17.406, 2.681, 21.854], [-17.418, 2.664, 18.741], [-9.523, -7.374, 20.366], [-9.483, -5.548, 21.932], [-9.543, -5.571, 18.818], [-11.091, -4.644, 20.376], [-11.051, -2.79, 21.918], [-11.088, -2.844, 18.808], [-12.645, -1.891, 20.357], [-12.64, -0.029, 21.866], [-12.626, -0.132, 18.68], [-7.925, -4.655, 20.318], [-7.9, -2.805, 21.84], [-7.975, -2.89, 18.659], [-7.33, 5.489, 15.936], [-7.925, 0.907, 15.858], [-3.758, 2.727, 15.938], [-8.429, -3.585, 15.94], [-4.261, -1.903, 15.943], [0.002, -0.008, 15.99], [-4.757, -6.388, 15.872], [-0.485, -4.627, 15.925], [-1.088, -9.083, 15.93], [-10.064, 5.791, 16.005], [-10.563, 1.187, 15.888], [-6.383, 3.038, 15.9], [-11.14, -3.306, 16.011], [-6.885, -1.469, 15.895], [-2.708, 0.29, 16.002], [-7.441, -6.043, 15.952], [-3.18, -4.289, 15.923], [-3.758, -8.87, 15.935], [-1.527, -2.175, 15.998], [-2.103, -6.672, 15.897], [-8.913, 3.396, 15.925], [-2.6, -11.285, 16.015], [-9.507, -1.196, 15.922], [-5.244, 0.541, 15.951], [-9.974, -5.777, 16.005], [-5.812, -4.022, 15.892], [-6.286, -8.542, 15.907], [-8.716, -5.947, 13.721], [-7.66, 3.202, 13.721], [-5.018, -8.692, 13.721], [-8.188, -1.372, 13.721], [-3.962, 0.458, 13.721], [-12.414, -3.202, 13.721], [-4.49, -4.117, 13.721], [-0.264, -2.287, 13.721], [-11.886, 1.372, 13.721], [-11.373, -5.641, 13.751], [-10.316, 3.509, 13.751], [-7.675, -8.386, 13.751], [-10.844, -1.066, 13.751], [-6.618, 0.764, 13.751], [-3.977, -11.13, 13.751], [-7.147, -3.811, 13.751], [-2.92, -1.981, 13.751], [-3.449, -6.556, 13.751], [-1.306, 0.151, 13.751], [-1.834, -4.424, 13.751], [-8.701, 5.641, 13.751], [-2.362, -8.999, 13.751], [-9.229, 1.066, 13.751], [-5.003, 2.896, 13.751], [-9.758, -3.509, 13.751], [-5.532, -1.679, 13.751], [-6.06, -6.254, 13.751], [-8.452, -3.66, 11.495], [-7.396, 5.49, 11.495], [-4.754, -6.405, 11.495], [-7.924, 0.915, 11.495], [-3.698, 2.745, 11.495], [-1.056, -9.15, 11.495], [-4.226, -1.83, 11.495], [0.0, 0.0, 11.495], [-0.528, -4.575, 11.495], [-11.108, -3.353, 11.486], [-10.052, 5.796, 11.486], [-7.411, -6.098, 11.486], [-10.58, 1.222, 11.486], [-6.354, 3.052, 11.486], [-3.713, -8.843, 11.486], [-6.882, -1.523, 11.486], [-2.656, 0.307, 11.486], [-3.185, -4.268, 11.486], [-2.626, -11.286, 11.486], [-1.57, -2.137, 11.486], [-10.022, -5.796, 11.486], [-2.098, -6.712, 11.486], [-8.965, 3.353, 11.486], [-6.324, -8.542, 11.486], [-9.494, -1.222, 11.486], [-5.268, 0.608, 11.486], [-5.796, -3.967, 11.486], [-8.188, -1.372, 9.261], [-8.716, -5.947, 9.261], [-4.49, -4.117, 9.261], [-7.66, 3.202, 9.261], [-5.018, -8.692, 9.261], [-0.792, -6.862, 9.261], [-3.962, 0.458, 9.261], [-1.321, -11.437, 9.261], [-0.264, -2.287, 9.261], [-10.844, -1.066, 9.227], [-11.373, -5.641, 9.227], [-7.147, -3.811, 9.227], [-10.316, 3.509, 9.227], [-7.675, -8.386, 9.227], [-3.449, -6.556, 9.227], [-6.618, 0.764, 9.227], [-3.977, -11.13, 9.227], [-2.92, -1.981, 9.227], [-2.362, -8.999, 9.227], [-1.306, 0.151, 9.227], [-9.758, -3.509, 9.227], [-1.834, -4.424, 9.227], [-8.701, 5.641, 9.227], [-6.06, -6.254, 9.227], [-9.229, 1.066, 9.227], [-5.003, 2.896, 9.227], [-5.532, -1.679, 9.227], [-7.924, 0.915, 7.099], [-8.452, -3.66, 7.099], [-4.226, -1.83, 7.099], [-7.396, 5.49, 7.099], [-4.754, -6.405, 7.099], [-0.528, -4.575, 7.099], [-3.698, 2.745, 7.099], [-1.056, -9.15, 7.099], [0.0, 0.0, 7.099], [-10.58, 1.222, 7.016], [-11.108, -3.353, 7.016], [-6.882, -1.523, 7.016], [-10.052, 5.796, 7.016], [-7.411, -6.098, 7.016], [-3.185, -4.268, 7.016], [-6.354, 3.052, 7.016], [-3.713, -8.843, 7.016], [-2.656, 0.307, 7.016], [-2.098, -6.712, 7.016], [-2.626, -11.286, 7.016], [-9.494, -1.222, 7.016], [-1.57, -2.137, 7.016], [-10.022, -5.796, 7.016], [-5.796, -3.967, 7.016], [-8.965, 3.353, 7.016], [-6.324, -8.542, 7.016], [-5.268, 0.608, 7.016]]}}], "notes_on_the_results": {"notes": ["some of the sheet's atoms lie about a bond's length from the contact's, so mixed states may lie in its gap"]}, "run_times": ["starting structure from the learned potential PET-MAD, 2 runs (165 to 192 atoms): 84 to 126 s each on 16 vCPUs (AMD EPYC).", "r²SCAN+rVV10 relaxation in our DFT code, 2 runs (165 to 192 atoms): 289 to 966 s each on 60 vCPUs (AMD EPYC).", "r²SCAN+rVV10 single point in our DFT code, 2 runs (165 to 192 atoms): 179 to 304 s each on 60 vCPUs (AMD EPYC).", "r²SCAN+rVV10 single points on the whole and its two parts in our DFT code, 2 runs (165 to 192 atoms): 172 to 331 s each on 60 vCPUs (AMD EPYC)."]}